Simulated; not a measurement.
{"property": "core-level binding energies and their shifts (XPS)", "surface": "hydroxylated monoclinic HfO₂(001), with 7.6 bridging OH per nm²", "species": "AlCl3 (aluminium trichloride), adsorbed whole. Its Al is bonded to 1 O of the surface; 1 of its Cl is bonded to 1 Hf of the surface. It accepts 2 hydrogen bonds.", "structure_from": "r²SCAN+rVV10 in our DFT code relaxed it, after a search with a learned potential. It's the lowest structure found in which the adsorbate stays whole, but the search also met a lower product of a reaction. In that functional it lies at -2.82 eV from the clean slab and the free adsorbate.", "series": ["Core levels after adsorption of the methylaluminium chlorides on hydroxylated monoclinic HfO₂(001), with 7.6 bridging OH per nm², changing the number of Cl", "Core levels after adsorption of compounds of Al on hydroxylated monoclinic HfO₂(001), with 7.6 bridging OH per nm², changing the ligands", "Core levels after adsorption of AlCl3 on hydroxylated HfO₂, changing its form and face", "Core levels after adsorption of AlCl3 on monoclinic HfO₂(001), changing how the surface is ended"], "slab": "The slab was cut from the bulk crystal, with 4 trilayers, of which the lowest is held. Water was split on it, at places that were sought with the learned potential PET-MAD and ranked in r²SCAN+rVV10. Its back has the same ending, which is held too. Here its cell has 16 H, 72 O, 32 Hf, Al and 3 Cl in all, on 1.06 nm², which makes 0.95 of the added species per nm².", "definition": "A binding energy is the energy that takes one electron out of that atom's core shell, with the other electrons relaxed and the nuclei held, as in the main line of an X-ray photoelectron spectrum (XPS). It counts from the clean face's vacuum level, with the substrate's own lines held where they are on the clean face, as spectra are aligned in practice. A measured spectrum counts from the sample's Fermi level, and so lies several eV lower, so it's the distances between the lines here, the substrate's included, that compare with one. A shift is this line less the other, so that a positive one is a higher binding energy. Its initial-state part is the change in the depth of the shell's Kohn–Sham level without a hole, and its final-state part is the rest, which is negative where the hole is better screened. Satellites, multiplets and vibrations are left out.", "method": "Plane-wave PAW DFT in VASP 6.6.1, in r²SCAN, HSE06 and PBEsol, all on that one structure, with a cutoff of 450 eV, real-space projectors, Gaussian smearing of 0.05 eV, the Γ point, and the Coulomb kernel cut off across the vacuum. The PAW files are H, O, Hf_sv_GW, Al_GW and Cl_GW. Each energy is the difference of two self-consistent total energies, with and without the hole (ΔSCF). The hole is spherical and has no spin, and the rest of the core is frozen. The runs have no spin. The electron leaves the slab. Our own classical correction turns the thin slab, with a hole in every cell, into a thick solid with one hole. It treats the hole as a charge in a layered dielectric (after Komsa and Pasquarello, Phys. Rev. Lett. 110, 095505, 2013), whose permittivity is the slab's own answer to a field in r²SCAN. With a hole the bands' fillings are held, with few or no empty bands, so VASP's warnings of too few bands and of their order are expected. The energy is minimised until a step gains under 3 meV, or for at most 16 steps (twice, if those still gain over 30), in PBEsol from the ground state's orbitals, and then in each other functional from the last one's. That aims at the state which grows out of the ground state, though where the hole pulls an empty level down, electrons can drift into it. Charges are Bader's, from critic2, and count the hole's own. They're only a rough guide to a shift, since a hole makes its atom's basin swell, and the border between two atoms of one element moves easily. So a species' gain of Bader electrons overstates what the hole draws from the slab, most of all where its atom is bonded to the surface. A bond here is a distance within about 0.4 Å of the sum of two covalent radii.", "scale": "The calculation gives only differences, so each functional is made to match one measured line of each element, which no shift depends on: Al 2p3/2 at 72.7 eV from the Fermi level in aluminium (as given by Preobrajenski et al., 2021), with HSE06 made to match r²SCAN on AlCl3 gas instead; Cl 2p3/2 at 207.39 eV in HCl gas (as given by Beach, 1985); Hf 4f7/2 at 14.2 eV from the Fermi level in hafnium (as given by the X-Ray Data Booklet), with HSE06 made to match r²SCAN on HfCl4 gas instead; O 1s at 539.9 eV in H2O gas (as given by Ozaki et al., 2016). ", "known_errors": "Our lab check was on OH, water and small molecules on oxides, half of them on TiO₂. r²SCAN missed 14 measured shifts between two lines of one element in one sample by 0.30 eV on average, or 11% of their mean size (HSE06 by 0.31 eV and PBEsol by 0.29 eV), and by 1.1 at most, and had the right sign in 14 of the 14 of 0.2 eV or more. It missed 4 distances between lines of unlike elements by 0.34 eV on average, or 0.16% (HSE06 by 0.26 eV and PBEsol by 0.53 eV), and by 0.5 at most. That met our own marks. It had no case like this one, with such a species on this sort of substrate, so these values' errors may be larger. A transition metal's own line in a compound is less sure: r²SCAN missed 6 measured shifts of Ti, Cr, Fe and Co between gases by 0.45 eV on average, or 18% (HSE06 by 0.30 eV). The scale of Al and Hf is set in a metallic crystal, and carries over to other materials less well. On such scales r²SCAN's binding energies of gases were off from measurements by -0.1 to +0.1 eV for Sn, -1.2 to -0.3 eV for Ti, -1.1 to -0.3 eV for Cr, +0.3 to +0.4 eV for Fe and +0.2 to +0.9 eV for Co (at most 0.3%), and no other element was tested. A distance between such a line and another element's has that error too, and shifts between like compounds should be surer. On the molecules by which we chose the PAW files, r²SCAN's shifts differed on average from those of all-electron PySCF, whose whole core relaxes, by 0.15 eV for Al (6%; 6 molecules; 0.09 eV in the final-state part alone), 0.09 eV for Cl (3%; 7 molecules; 0.03 eV in the final-state part alone), 0.04 eV for Hf (2%; 3 molecules; 0.25 eV in the final-state part alone) and 0.03 eV for O (2%; 8 molecules; 0.05 eV in the final-state part alone). In tests on a few insulators and semiconductors, a line moved by 0.03 eV on average and 0.16 at most with the holes twice as far apart, at the same coverage (21 holes, in PBEsol); by 0.03 eV on average and 0.10 at most with a thicker slab (9 holes, in PBEsol); by 0.01 eV on average and 0.08 at most with a finer k-mesh (15 holes, in PBEsol); by 0.03 eV on average and 0.13 at most with a cutoff of 600 eV and exact projectors (9 holes, in r²SCAN). Between our thin slabs of one compound, the distance of the substrate's own lines from each other varies by up to about 0.4 eV (0.7 in SrTiO₃). No shift of a surface species from a free molecule was checked against measurements, and such a one also has the error of the face's vacuum level. The lines are for this coverage, and include the field of the species in the other cells. In three PBEsol tests outside metals, a quarter of the coverage moved a line by 0.14 to 0.37 eV, or 14 to 27% of the species' change to the vacuum level. A line also depends on its structure: bonds 0.02 Å shorter moved one molecule's Hf 4f by 0.22 eV.", "substrate": {"about": "Its own lines are of a hole on one atom near the clean slab's middle, which is only 5 Å under its outermost atoms, moved by their initial-state shifts to the mean of that element's atoms there.", "binding_energy_eV": {"Hf 4f7/2": {"r²SCAN": 21.39, "HSE06": 21.39, "PBEsol": 21.0}, "O 1s": {"r²SCAN": 535.3, "HSE06": 535.31, "PBEsol": 535.4}}, "standard_deviation_of_those_atoms'_levels_in_r²SCAN_eV": {"Hf": 0.03, "O": 0.16}, "electronic_permittivity_in_the_slab's_middle_in_r²SCAN": 4.3, "change_of_the_vacuum_level_from_the_clean_face's_in_r²SCAN_eV": 0.74}, "lines": [{"line": "Al 2p3/2", "atom": "Al1", "which_is": "Al in AlCl3, bonded to 3 Cl, and to O of the surface", "atoms_like_it_with_itself": 1, "bond_lengths_ang": {"Cl": [2.14, 2.14, 2.18], "surface O": [1.76]}, "height_over_the_clean_face's_outermost_heavy_atom_ang": 1.6, "binding_energy_eV": {"r²SCAN": 79.95, "HSE06": 79.93, "PBEsol": 79.7}, "shifts": [{"from": "free AlCl3's Al bonded to 3 Cl", "eV": {"r²SCAN": -2.69, "HSE06": -2.71, "PBEsol": -2.71}, "initial-state_part_in_r²SCAN_eV": -1.45, "final-state_part_in_r²SCAN_eV": -1.24}], "in_r²SCAN": {"bader_charge_without_and_with_the_hole_e": [2.41, 2.66], "species'_gain_of_bader_electrons_with_the_hole": 0.21, "correction_for_the_hole's_images_already_included_eV": 3.45}}, {"line": "Cl 2p3/2", "atom": "Cl2", "which_is": "Cl in AlCl3, bonded to Al, and to Hf of the surface", "atoms_like_it_with_itself": 1, "bond_lengths_ang": {"Al": [2.18], "surface Hf": [2.89]}, "height_over_the_clean_face's_outermost_heavy_atom_ang": 1.6, "binding_energy_eV": {"r²SCAN": 204.43, "HSE06": 204.43, "PBEsol": 204.41}, "shifts": [{"from": "free AlCl3's Cl bonded to Al", "eV": {"r²SCAN": -2.0, "HSE06": -2.0, "PBEsol": -2.04}, "initial-state_part_in_r²SCAN_eV": -0.62, "final-state_part_in_r²SCAN_eV": -1.38}], "in_r²SCAN": {"bader_charge_without_and_with_the_hole_e": [-0.78, 0.0], "species'_gain_of_bader_electrons_with_the_hole": 0.14, "correction_for_the_hole's_images_already_included_eV": 3.41}}, {"line": "Cl 2p3/2", "atom": "Cl3", "which_is": "Cl in AlCl3, bonded to Al", "atoms_like_it_with_itself": 2, "bond_lengths_ang": {"Al": [2.14]}, "hydrogen_bonds": ["accepted from O, 2.25 Å from the H"], "height_over_the_clean_face's_outermost_heavy_atom_ang": 2.4, "binding_energy_eV": {"r²SCAN": 204.25, "HSE06": 204.25, "PBEsol": 204.26}, "shifts": [{"from": "free AlCl3's Cl bonded to Al", "eV": {"r²SCAN": -2.18, "HSE06": -2.18, "PBEsol": -2.18}, "initial-state_part_in_r²SCAN_eV": -1.02, "final-state_part_in_r²SCAN_eV": -1.16}], "in_r²SCAN": {"bader_charge_without_and_with_the_hole_e": [-0.8, 0.02], "species'_gain_of_bader_electrons_with_the_hole": 0.12, "correction_for_the_hole's_images_already_included_eV": 3.55}}, {"line": "Hf 4f7/2", "atom": "Hf4", "which_is": "surface Hf bonded to 6 O, and to Cl of the species", "atoms_like_it_with_itself": 1, "bond_lengths_ang": {"O": [2.05, 2.08, 2.1, 2.12, 2.12, 2.21], "species Cl": [2.89]}, "height_over_the_clean_face's_outermost_heavy_atom_ang": -1.1, "binding_energy_eV": {"r²SCAN": 21.82, "HSE06": 21.84, "PBEsol": 21.4}, "shifts": [{"from": "the substrate's own line", "eV": {"r²SCAN": 0.43, "HSE06": 0.45, "PBEsol": 0.4}, "initial-state_part_in_r²SCAN_eV": 0.28, "final-state_part_in_r²SCAN_eV": 0.15}], "in_r²SCAN": {"bader_charge_without_and_with_the_hole_e": [2.64, 2.78], "correction_for_the_hole's_images_already_included_eV": 3.06}}, {"line": "O 1s", "atom": "O5", "which_is": "surface O bonded to 2 Hf, and to Al of the species", "atoms_like_it_with_itself": 1, "bond_lengths_ang": {"Hf": [2.1, 2.1], "species Al": [1.76]}, "height_over_the_clean_face's_outermost_heavy_atom_ang": -0.2, "binding_energy_eV": {"r²SCAN": 535.74, "HSE06": 535.75, "PBEsol": 535.81}, "shifts": [{"from": "the substrate's own line", "eV": {"r²SCAN": 0.44, "HSE06": 0.44, "PBEsol": 0.4}, "initial-state_part_in_r²SCAN_eV": -0.02, "final-state_part_in_r²SCAN_eV": 0.46}], "in_r²SCAN": {"bader_charge_without_and_with_the_hole_e": [-1.44, -0.85], "correction_for_the_hole's_images_already_included_eV": 3.18}}], "agreement_of_the_functionals": {"shifts_whose_sign_they_agree_on": 5, "shifts_whose_sign_they_disagree_on": 0, "their_mean_span": "0.03 eV, or 2% of the shifts' mean size"}, "clean_face's_top_atoms'_binding_energies_in_r²SCAN_eV": ["O bonded to H and 2 Hf, 0.0 Å deep: 536.45", "Hf bonded to 6 O, 1.2 Å deep: 21.38", "Hf bonded to 7 O, 1.5 Å deep: 21.54", "O bonded to 2 Hf, 0.3 Å deep: 534.67", "O bonded to 3 Hf, 1.7 Å deep: 535.20", "O bonded to 4 Hf, 2.8 Å deep: 535.68", "O bonded to H and 2 Hf, 0.7 Å deep: 536.60"], "structure": {"about": "In Å, with z along the outward normal. The atoms with lines are numbered, and the rest of the species and the slab's nearest atoms follow.", "cell_ang": [[10.179, 0.0, 0.0], [0.0, 10.368, 0.0], [0.0, 0.0, 24.0]], "atoms": ["Al1 0.00 0.00 0.00", "Cl2 2.14 -0.42 0.03", "Cl3 -1.32 -1.48 0.79", "Hf4 1.41 -1.00 -2.70", "O5 -0.13 0.07 -1.75", "Cl -0.45 1.83 1.01", "O 2.63 0.53 -3.30", "O 0.87 -2.43 -4.11", "Hf -0.71 1.59 -3.09", "O 3.23 -2.03 -2.38", "O 0.53 -2.58 -1.59", "H 0.42 2.61 -0.78", "O 0.35 0.06 -4.32", "H -1.56 -1.90 -1.41", "H 3.79 -1.50 -1.79", "O 0.64 2.57 -1.73", "H 0.94 -3.14 -0.93", "O -2.44 0.53 -3.33", "O -1.93 -2.15 -2.27", "Hf -0.65 -3.68 -3.06", "Hf 1.94 1.16 -5.29", "Hf -0.28 -1.46 -5.73", "O -1.86 3.18 -2.22"]}, "run_times": ["the ground state of a slab in VASP, in PBEsol and then r²SCAN and then HSE06, with its answer to a field (124 atoms): 2,168 s on 16 vCPUs (AMD EPYC).", "a core hole of a slab in VASP, in PBEsol and then r²SCAN and then HSE06, 5 runs (124 atoms): 1,144 to 1,981 s each on 16 vCPUs (AMD EPYC, Intel Xeon)."]}